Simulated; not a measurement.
{"formula": "FeTiNbO6", "space_group": "P4_2nm", "property": "magnetic ordering temperature, exchange couplings and magnons", "method": {"name": "r²SCAN+U (U = 2.5 eV on Fe and 1.4 eV on Ti) fit to collinear orders' energies, with a classical Monte Carlo", "program": "The DFT code and UppASD 6.0.2", "known_error": "On oxides and fluorides with a U it was mostly too low, and came within a quarter of the measured ordering temperature for 7 of 9 in our first test but only 1 of 11 in a second, where it gave 0.1 to 2 times the measured one, and it was far too high for a ferromagnetic iodide."}, "notes": ["These values belong to the calculated collinear order, which may well not be the real one, and another order would have others.", "The couplings are from the energies of collinear orders, with the relaxed crystal held. 14 runs were made, in cells of up to 36 atoms. The k-meshes have 24 to 75 points.", "The model leaves out anisotropy, which can hold a collinear order against a small gain.", "The Curie–Weiss temperature is much rougher than an ordering temperature, and can have the wrong sign where couplings compete.", "A coupling's neighbours are the number of such pairs that an atom of its first site has, on average.", "With the same couplings, quantum spins S would have mean-field and Curie–Weiss temperatures (S + 1)/S times as large as these classical ones.", "With a U the couplings and magnons may still be too strong. Classical spins order too low, which can hide that in the temperature.", "The remaining notes are on the crystal's structure and ground state.", "In our tests on oxides, the gap in r²SCAN with a U missed measured ones by 0.5 eV on average, and was about as often too wide as too narrow.", "r²SCAN+U can choose the wrong magnetic order, or give one to a crystal that really has none."], "caution": "Some of these results are doubtful; see the notes after them.", "values": {"neel_temperature_K": null, "mean_field_temperature_K": null, "curie_weiss_temperature_K": -24, "model_keeps_the_order": false, "magnon_bandwidth_meV": null, "mean_spins_with_what_they_induce_μB": {"Fe": 5.0}, "chief_couplings": [{"pair": "Fe–Fe", "distance_Å": 4.66, "neighbours": 4, "spins": "half opposed", "J_meV": -0.21}, {"pair": "Fe–Fe", "distance_Å": 5.6, "neighbours": 8, "spins": "half opposed", "J_meV": 0.3}, {"pair": "Fe–Fe", "distance_Å": 6.59, "neighbours": 2, "spins": "opposed", "J_meV": -3.78}, {"pair": "Fe–Fe", "distance_Å": 9.05, "neighbours": 2, "spins": "parallel", "J_meV": -0.07}]}, "structure": {"cell": {"a": 4.657, "c": 9.05}, "sites": [["Fe", "2a", 0, 0, 0], ["Ti", "2a", 0, 0, 0.3319], ["Nb", "2a", 0, 0, 0.6661], ["O", "4c", 0.1928, 0.1928, 0.4973], ["O", "4c", 0.1966, 0.1966, 0.1695], ["O", "4c", 0.2003, 0.2003, 0.8284]], "relaxed_in": "r²SCAN+U (U = 2.5 eV on Fe and 1.4 eV on Ti)", "starting_structure": "a calculated one from the Materials Project"}, "ground_state": {"method": "r²SCAN+U", "program": "dft", "energy_above_hull_meV_per_atom": 23, "magnetic_order": "antiferromagnetic"}, "notes_on_the_results": {"notes": ["They are fitted to E = −Σ J e·e over pairs of unit vectors, so a positive J favours parallel spins. There are 5 couplings, out to 9.1 Å, which take in those of longer bonds. The fit has no separate term for 3 bonds within that reach. The fit misses the energies by 0.01 meV per spin, where those energies span 9.3 meV per spin.", "All of one atom's couplings add up to: Fe +7.43 meV. In such a sum each counts as positive where it favours this order. In the model, parallel spins lie 6.8 meV per spin above this order, with the structure held.", "Cooled in UppASD, the model ends in a spiral or canted state, 0.14 meV per spin below this order. That gain is 3.6% of the cooled state's energy. In that state the Fe–Fe pairs at 5.60 Å that are opposed in this order have a mean cosine of 0.00, and the Fe–Fe pairs at 5.60 Å that are parallel in this order have a mean cosine of 0.00.", "In a classical Monte Carlo (UppASD) the cooled state orders at 4.6 K, against 30 K in mean field. Since that state isn't the collinear order that was calculated, neither of its temperatures is given as a value. Many other orders have almost the same energy, and the order in which the simulated sample began may only be frozen in, so the Monte Carlo's figure is an upper bound."]}, "run_times": {"this_property": ["r²SCAN+U single point, 5 runs (36 atoms, spin-polarised): from 20 s (36 k-points) to 29 s (32 k-points) on 16 vCPUs (AMD EPYC), summing to 2.0 min.", "r²SCAN+U single point, 9 runs (spin-polarised): from 19 s (18 atoms, 75 k-points) to 58 s (36 atoms, 32 k-points) on 4 vCPUs (AMD EPYC), summing to 6.0 min.", "UppASD, classical Heisenberg Monte Carlo temperature scan with the model's ground state (4 spins and 32 couplings per cell, supercells of some thousands of spins): 77 s on 16 vCPUs (AMD EPYC).", "Together these used 77 vCPU-minutes."]}}